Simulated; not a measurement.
{"title": "Zn in place of Ga, by its depth in GaAs(001)-β2(2×4)", "sort": "surface segregation", "process": "epitaxy on GaAs from the vapour, or its doping, pretreatment or contamination", "equation": "Zn (deep) + Ga (shallow) → Zn (shallow) + Ga (deep)", "surface": "GaAs(001)-β2(2×4): two As dimers on top and one in a trench. It is clean.", "series": [{"series": "surface segregation, as the dopant changes (its sublattice: cation sites; crystal: GaAs; face: (001)-β2(2×4); cover: none)", "what_changes": "the dopant", "here": "Zn"}, {"series": "surface segregation, as the face changes (dopant: Zn; its sublattice: cation sites; crystal: GaAs; cover: none)", "what_changes": "the face", "here": "(001)-β2(2×4)"}, {"series": "surface segregation, as the crystal changes (dopant: Zn; its sublattice: cation sites; face: (001)-β2(2×4); cover: none)", "what_changes": "the crystal", "here": "GaAs"}], "method": {"slab": "The slab has 11 atomic layers, and was built at the bulk's r²SCAN+rVV10 lattice constants. Its lowest two layers are held, as is the underside's ending of H on three dangling bonds in four. The top's reconstruction and cover were chosen, and weren't tested against others. The dopant was relaxed from the lattice's sites. No other form, such as an interstitial, was searched for. For this record DFT relaxed all but the 56 held atoms of the slab's 188 (Ga₇₅ZnAs₈₈H₂₄), in a periodic cell of 15.97 by 15.97 Å at 90° (2.55 nm²) that is 27.5 Å high.", "dft": "Plane-wave PAW DFT in our DFT code, with a cutoff of 510 eV (around which the plane waves fade out), the single k-point (0.25, 0.25), Gaussian smearing of 0.02 eV and a dipole correction. Structures were converged on r²SCAN+rVV10's own forces, to 0.03 eV/Å unless a doubt says otherwise, by our optimiser, in which a learned potential only chooses the next point. Each energy is then a single point with a search for lower electronic states, magnetic ones included. The values in HSE06-D3(BJ), rev-vdW-DF2 and RPBE are such single points on r²SCAN+rVV10's structures, and not those methods' own minima or saddles. RPBE has no dispersion term, so can put a state that dispersion binds, as it does a large adsorbed molecule, far too high.", "search": "Each slab was relaxed by DFT from the built lattice, with no search for rebuilt forms, so a lower form may exist.", "warnings": "The optimiser's points go through the program's interface for dynamics, which can warn of a trajectory's energy whenever the search jumps to an unrelated structure. A real change of electronic state at a given structure shows against its single point, and is then listed as a doubt."}, "known_errors": ["This sort of step missed our check against measurements. Against 6 measured segregation enthalpies on Si(001) and Ge(001), r²SCAN+rVV10 was off by 0.29 eV on average (53% of their mean size), and too low in 4. On the same structures the error was 0.30 eV (53%) in HSE06-D3(BJ), 0.26 eV (47%) in rev-vdW-DF2, 0.28 eV (51%) in RPBE. Of 9 differences over 0.3 eV between those cases, r²SCAN+rVV10 had the right sign in 8, and was off by 0.39 eV (72%) on average. The references are all one laboratory's, from growth that may not have reached equilibrium, and no compound was checked.", "On our structures, mostly of non-metals, VASP's single points repeated 133 of r²SCAN+rVV10's barriers to 0.008 eV on average (1% of their mean size), and 159 reaction energies to 0.012 eV (1%). A finer k-mesh moved such values by under 0.01 eV on average (under 1%), and by 0.17 eV at most.", "Segregation energies can depend more on the k-mesh than that average, where the dopant gives a carrier. A dopant can also give its carrier to the surface's own states, and its energy then needn't have levelled off by the deep reference's layer.", "Energies are electronic ones, extrapolated to no smearing, with no zero-point, thermal or entropy terms and no spin–orbit coupling. They hold for this slab and coverage, and the slab's size wasn't varied for this case."], "doubts": ["Some of these results are doubtful; see the notes after them."], "values": [{"quantity": "segregation energy to the second atomic layer (a fourfold site)", "definition": "The neutral slab's energy with the Zn atom there, less that with it in the sixth atomic layer, so it's negative where the shallower site is favoured. There is one Zn atom to 255 Å² of the face, so neither state is the dilute bulk's. Where a layer has several such sites, the lowest counts. A state whose carrier was spread out was also relaxed from the structure and moments of one in which it's trapped.", "eV": {"r²SCAN+rVV10": 0.16, "HSE06-D3(BJ)": -0.01, "rev-vdW-DF2": 0.23, "RPBE": 0.21}, "agreement": "The slab's 3 methods with dispersion lie on both sides of zero, and span 0.24 eV, or 150% of r²SCAN+rVV10's value. RPBE, without dispersion, has the same sign as r²SCAN+rVV10."}, {"quantity": "segregation energy to the second atomic layer (a threefold site)", "definition": "As for the value before, at this site.", "eV": {"r²SCAN+rVV10": -0.23, "HSE06-D3(BJ)": -0.45, "rev-vdW-DF2": -0.06, "RPBE": -0.11}, "agreement": "The slab's 3 methods with dispersion agree on the sign, and span 0.39 eV, or 170% of r²SCAN+rVV10's value. RPBE, without dispersion, has the same sign as r²SCAN+rVV10."}, {"quantity": "segregation energy to the fourth atomic layer", "definition": "As for the value before, at this site.", "eV": {"r²SCAN+rVV10": -0.16, "HSE06-D3(BJ)": -0.37, "rev-vdW-DF2": 0.03, "RPBE": -0.02}, "agreement": "The slab's 3 methods with dispersion lie on both sides of zero, and span 0.40 eV, or 250% of r²SCAN+rVV10's value."}], "notes": ["HSE06-D3(BJ)'s values are less sure, since the program warned of the state “Zn in the sixth atomic layer” (gap may close)."], "states": {"about": "All of these are r²SCAN+rVV10's, unless a key names another method. An atom's number is its place in the cell, and a bonded neighbour is any atom within about 1.3 times the sum of the covalent radii, which at a saddle can be a mere contact. Bader's charges are left out where their basins were doubtful, and on a slab with covalent bonds between like atoms, where their signs can mislead. Löwdin's are on another scale, and are too positive by the electrons that their orbitals miss, as their mean shows. Atoms' moments are Hirshfeld's. A slab's gap and edges are those of the whole thin slab at its k-points, surface states and underside included, so they aren't the material's own. Those points omit Γ, so they can overstate even the slab's gap, and serve only to compare states. The dipole is the whole cell's, and is positive where its positive end is on top.", "each": [{"state": "Zn in the second atomic layer (a fourfold site)", "formula": "Ga₇₅ZnAs₈₈H₂₄", "forms_relaxed_by_dft": 2, "bonded_neighbours_Å": {"Zn13": "As3 2.47, As26 2.47, As30 2.48, As4 2.55"}, "loewdin_charges_e": {"Zn13": 1.23, "mean of all atoms": 0.03}, "moments_muB": {"cell": 1.0, "As4": 0.4, "As30": 0.17}, "gap_eV": {"r²SCAN+rVV10": 0.22, "HSE06-D3(BJ)": 0.56}, "band_edges_from_the_vacuum_eV": {"r²SCAN+rVV10": {"highest_filled": -5.37, "lowest_empty": -5.15}, "HSE06-D3(BJ)": {"highest_filled": -5.54, "lowest_empty": -4.98}}, "dipole_e_Å": -0.82, "positions_Å": "As3 3.99 6.77 21.29; As4 7.88 6.85 21.02; Zn13 5.80 6.10 19.75; As26 6.04 3.97 18.52; As30 6.10 7.97 18.15"}, {"state": "Zn in the second atomic layer (a threefold site)", "formula": "Ga₇₅ZnAs₈₈H₂₄", "forms_relaxed_by_dft": 2, "bonded_neighbours_Å": {"Zn14": "As27 2.38, As31 2.39, As4 2.41"}, "loewdin_charges_e": {"Zn14": 1.18, "mean of all atoms": 0.03}, "moments_muB": {"cell": 1.0, "As4": 0.52}, "gap_eV": {"r²SCAN+rVV10": 0.26, "HSE06-D3(BJ)": 0.63}, "band_edges_from_the_vacuum_eV": {"r²SCAN+rVV10": {"highest_filled": -5.31, "lowest_empty": -5.04}, "HSE06-D3(BJ)": {"highest_filled": -5.48, "lowest_empty": -4.85}}, "dipole_e_Å": -0.73, "positions_Å": "As4 8.03 6.88 20.96; Zn14 9.68 6.04 19.41; As27 10.10 3.92 18.41; As31 10.16 8.00 18.13"}, {"state": "Zn in the fourth atomic layer", "formula": "Ga₇₅ZnAs₈₈H₂₄", "forms_relaxed_by_dft": 4, "bonded_neighbours_Å": {"Zn44": "As60 2.45, As56 2.45, As27 2.49, As28 2.51"}, "loewdin_charges_e": {"Zn44": 1.23, "mean of all atoms": 0.03}, "moments_muB": {"cell": 1.0, "As28": 0.58}, "gap_eV": {"r²SCAN+rVV10": 0.58, "HSE06-D3(BJ)": 0.99}, "band_edges_from_the_vacuum_eV": {"r²SCAN+rVV10": {"highest_filled": -5.33, "lowest_empty": -4.74}, "HSE06-D3(BJ)": {"highest_filled": -5.52, "lowest_empty": -4.53}}, "dipole_e_Å": -0.76, "positions_Å": "As27 9.99 4.00 18.47; As28 14.00 3.08 18.16; Zn44 11.97 3.94 16.97; As56 12.04 2.05 15.41; As60 12.11 5.98 15.62"}, {"state": "Zn in the sixth atomic layer", "formula": "Ga₇₅ZnAs₈₈H₂₄", "forms_relaxed_by_dft": 6, "bonded_neighbours_Å": {"Zn75": "As59 2.43, As91 2.44, As95 2.46, As60 2.46"}, "loewdin_charges_e": {"Zn75": 1.25, "mean of all atoms": 0.03}, "moments_muB": {"cell": 1.0}, "gap_eV": {"r²SCAN+rVV10": 0.03, "HSE06-D3(BJ)": 0.07}, "dipole_e_Å": -1.17, "positions_Å": "As59 8.07 5.92 15.43; As60 12.10 5.96 15.62; Zn75 10.13 5.98 14.14; As91 10.08 4.06 12.64; As95 10.04 7.93 12.66"}]}, "notes_on_the_results": {"doubts": ["In the deep reference the dopant's carrier is spread out, while with the dopant in some shallower sites it's trapped on one other atom. Those values include that trapping, which a hybrid tends to favour.", "In at least one state a carrier lies partly on the slab's held underside, so the energies may differ from a thick crystal's."]}, "run_times": ["r²SCAN+rVV10 relaxation in our DFT code, with the learned potential PET-MAD choosing the steps, 14 runs (188 atoms): 1,015 to 9,321 s each on 32 vCPUs (AMD EPYC, Intel Xeon).", "r²SCAN+rVV10 single point in our DFT code, with a search for lower electronic states, 14 runs (188 atoms): 336 to 2,291 s each on 32 vCPUs (AMD EPYC, AMD EPYC 9755, Intel Xeon).", "rev-vdW-DF2 single point in our DFT code, with a search for lower electronic states, 4 runs (188 atoms): 416 to 1,059 s each on 32 vCPUs (AMD EPYC, Intel Xeon).", "RPBE single point in our DFT code, with a search for lower electronic states, 4 runs (188 atoms): 633 to 1,877 s each on 32 vCPUs (AMD EPYC, Intel Xeon).", "HSE06-D3(BJ) single point in our DFT code, with a search for lower electronic states, 4 runs (188 atoms): 1,539 to 3,610 s each on 60 vCPUs (Intel Xeon)."]}